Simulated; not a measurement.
{"formula": "Ca3Ge2P4", "space_group": "P2_1/c", "property": "point defect", "of": {"defect": "interstitial H"}, "method": {"name": "HSE06 supercell at one k-point, with the atoms held where r²SCAN left them after a search in PBEsol, and corrected for its size", "program": "VASP 6.6.1, with our DFT code for the band gap and the permittivities, and pydefect 0.10.1 for the correction", "known_error": "Hydrogen's levels were 0.09 eV from measured ones on average in eight semiconductors."}, "notes": ["Charges from +1 to −1 were calculated, in a supercell of 108 atoms whose images lie 11.7 Å apart. There, at one mean-value k-point, away from Γ, VASP relaxed 13 defect structures with PBEsol, and then, with r²SCAN, the best at each charge that the defect held. A relaxation stops, often at its first step in the second functional, once it is predicted to gain under 4 meV more in the first or 8 meV in the second, and that gain is counted. One that runs out of steps may have up to 50 meV left. The size correction (after Kumagai and Oba) uses a static permittivity of 15.0 to 16.5 by axis.", "Only its likeliest places were calculated, so a lower one may have been missed. Only the nearest neighbours are listed, so longer bonds may be left out."], "values": {"host_band_gap_eV": 1.38, "stable_charges": [1, -1], "transition_levels": [{"charges": "+1/-1", "above_valence_band_eV": 1.17, "below_conduction_band_eV": 0.2}]}, "structure": {"cell": {"a": 7.127, "b": 17.474, "c": 7.056, "beta": 111.73}, "sites": [["Ca", "4e", 0.2157, 0.1831, 0.0117], ["Ca", "4e", 0.2571, 0.0607, 0.5115], ["Ca", "4e", 0.2622, 0.5596, 0.5043], ["Ge", "4e", 0.2092, 0.6259, 0.0303], ["Ge", "4e", 0.3187, 0.742, 0.9158], ["P", "4e", 0.0049, 0.5592, 0.7502], ["P", "4e", 0.0367, 0.6852, 0.224], ["P", "4e", 0.4905, 0.1974, 0.7731], ["P", "4e", 0.4998, 0.5661, 0.2448]], "relaxed_in": "r²SCAN", "starting_structure": "a measured one from the Crystallography Open Database"}, "ground_state": {"method": "r²SCAN", "program": "our DFT code", "energy_above_hull_meV_per_atom": 0, "magnetic_order": "none"}, "notes_on_the_results": {"notes": ["VASP then ran HSE06 on three of the defect's structures and on the perfect cell, with the atoms held. Those are the states that were stable in r²SCAN or might become so, and the hybrid hasn't tested any other charge. The valence-band top is the perfect cell's highest level, moved by r²SCAN's step from its k-point to the true top, and the gap of 1.4 eV is HSE06's by our DFT code.", "As the Fermi level rises through the gap, the defect's charge goes from +1 to −1. (+1/−1) lies 1.17 eV above the valence-band top and 0.20 eV below the conduction-band bottom. It takes more than one electron at once (negative U), and there the charge 0 lies 0.16 eV higher by a hydrogen-like estimate.", "Counting from the valence-band top, the study from r²SCAN's energies, in the same gap, has (+1/−1) at 1.11 eV.", "At a charge of +1, it has 1 P at 1.44 Å. At a charge of −1, it has 4 Ca at 2.26 to 2.40 Å and 2 P at 2.60 Å.", "The remaining notes are on the crystal's structure and ground state.", "At its size, the gap in r²SCAN is typically 20 to 40% too narrow, by our tests, and can be under half the real one."]}, "run_times": {"this_property": ["Our DFT code, r²SCAN single point (36 atoms, 12 k-points): 24 s on 4 vCPUs (AMD EPYC).", "Our DFT code, HSE06 single point (36 atoms, 12 k-points): 3.9 min on 32 vCPUs (AMD EPYC).", "Our DFT code, r²SCAN single point with band energies (36 atoms, 24 k-points, bands at 4 k-points): 21 s on 16 vCPUs (AMD EPYC).", "Our DFT code, r²SCAN DFPT Γ-point phonons, permittivity and Born charges with their ground state (36 atoms, 30 k-points, further k-points of its own for the field's response): 10 min on 16 vCPUs (AMD EPYC).", "pydefect, finite-size charge corrections, 15 runs: 2 to 3 s each on 4 vCPUs, summing to 41 s.", "Its runs, timed or not, include those on the perfect crystal, and the semilocal search for the defect's structures."]}}